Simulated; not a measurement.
{"formula": "PdCuAuZn", "space_group": "F-43m", "property": "plasma frequency and Fermi velocity", "method": {"name": "r²SCAN", "program": "The DFT code and BoltzTraP2 26.3.1", "known_error": "In our tests on 28 metals, its plasma frequencies missed the measured ones by 13% in the median and were mostly too high, most of all in the magnets Fe and FeSn, at 1.7 and 2.6 times the measured."}, "notes": ["BoltzTraP2 interpolated the bands from 120 irreducible k-points. The sums over the Fermi surface are at 300 K, without spin–orbit coupling. The plasma frequency is Drude's, unscreened. All electrons are taken to have one mean free path λ, which isn't calculated. Correlations that make electrons heavier are left out."], "structure": {"cell": {"a": 6.106}, "sites": [["Pd", "4a", 0, 0, 0], ["Cu", "4c", 0.25, 0.25, 0.25], ["Au", "4b", 0.5, 0.5, 0.5], ["Zn", "4d", 0.75, 0.75, 0.75]], "relaxed_in": "r²SCAN", "starting_structure": "a calculated one from the Alexandria database"}, "values": {"plasma_frequency_eV": 8.17, "rms_fermi_velocity_1e5_m_per_s": 10.7, "resistivity_times_mean_free_path_1e-16_ohm_m2": 7.93}, "ground_state": {"method": "r²SCAN", "program": "dft", "energy_above_hull_meV_per_atom": 39, "magnetic_order": "none"}, "notes_on_the_results": {"notes": ["On their own k-mesh, these sums have 0.32 states per eV and atom at the Fermi level."]}, "run_times": {"this_property": ["r²SCAN single point with band energies, 3 runs (4 atoms, 9×9×9 k-mesh): from 8 s (bands at 56 k-points) to 19 s (bands at 320 k-points) on 4 vCPUs (AMD EPYC), summing to 39 s.", "BoltzTraP2, band interpolation and Boltzmann transport, 2 runs (4 atoms, 3 bands): 7 s (120 irreducible k-points) and 8 s (56 irreducible k-points) on 4 vCPUs (AMD EPYC).", "Together these used 3.6 vCPU-minutes."]}}